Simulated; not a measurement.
{"formula": "V3AuN", "space_group": "Imma", "property": "relaxed structure and formation energy", "method": {"name": "r²SCAN", "program": "our DFT code", "known_error": "On magnetic metals in our tests, it missed measured formation enthalpies by 0.08 eV per atom and volumes by 2% on average. Its competing phases and elements may have used any of our builds. Put on one zero, their energies agreed within 0.13 meV per atom in nine of ten, but about one magnetic run in fifty ended in another state."}, "notes": ["A learned potential took the relaxation's first steps, and DFT finished it. No distortion of lower symmetry was looked for, except any that an order of spins or orbitals brings, so the crystal may be unstable against one.", "The values with spin–orbit coupling rest on a further run, with no atom moved and the spins started along c. All the others leave it out. In our tests on six compounds, our DFT code and VASP differed by 0.01 eV per atom on average in the coupling's effect on the formation energy.", "The hull is built from a list of measured and predicted phases of these elements, in the same method. Most of those were relaxed by a learned potential and then loosely by DFT, which in a few left the potential's cell as it was.", "In our tests the cohesive energies of 22 transition metals missed by 0.4 eV per atom on average, and a compound carries its elements' errors in proportion.", "The states at the Fermi level are averaged over about 0.1 eV.", "A label such as V1 counts that element's sites, in the structure's order.", "The formation energy is relative to bcc V, fcc Au and N₂ molecules.", "r²SCAN can give a metal moments that are too large, or that the real one lacks, and can choose the wrong order."], "structure": {"cell": {"a": 4.021, "b": 3.989, "c": 15.728}, "sites": [["V", "4e", 0, 0.25, 0.0564], ["V", "4e", 0, 0.25, 0.5644], ["V", "4e", 0, 0.25, 0.807], ["Au", "4e", 0, 0.25, 0.3151], ["N", "4e", 0, 0.25, 0.9328]], "relaxed_in": "r²SCAN", "before_relaxation": {"source": "a calculated one from the Alexandria database", "space_group": "Imma", "cell": {"a": 3.993, "b": 4.045, "c": 15.565}, "sites": [["V", "4e", 0, 0.25, 0.0577], ["V", "4e", 0, 0.25, 0.5658], ["V", "4e", 0, 0.25, 0.8049], ["Au", "4e", 0, 0.25, 0.3153], ["N", "4e", 0, 0.25, 0.9317]]}}, "values": {"formation_energy_eV_per_atom": -0.695, "energy_above_hull_meV_per_atom": 34, "cohesive_energy_eV_per_atom": 5.14, "band_gap_eV": 0.0, "states_at_fermi_level_per_eV_per_atom": 0.54, "unenhanced_sommerfeld_coefficient_mJ_per_K2_per_mol_of_atoms": 1.27, "density_g_per_cm3": 9.58, "volume_Å3_per_atom": 12.61, "magnetic_order": "antiferromagnetic", "kind_of_order_is_decided_in_this_method": true, "net_moment_μB_per_formula_unit": 0.0, "formation_energy_with_spin_orbit_eV_per_atom": -0.714, "band_gap_with_spin_orbit_eV": 0.0, "states_at_fermi_level_with_spin_orbit_per_eV_per_atom": 0.53, "dimensions_of_bonding": 3, "is_polar": false, "nearest_neighbours_Å": {"V–N": 1.94, "V–Au": 2.75}, "neighbours": {"V1": "3 N (1 at 1.94 and 2 at 2.00 Å), 10 V at 2.67 to 2.93 Å and 2 Au at 2.85 Å", "V2": "2 N at 2.01 Å (178° apart), 2 Au at 2.75 Å and 10 V at 2.77 to 2.85 Å", "V3": "1 N at 1.98 Å, 6 V (2 at 2.69, 2 at 2.85 and 2 at 2.93 Å) and 6 Au (2 at 2.77 and 4 at 2.83 Å)", "Au": "10 V at 2.75 to 2.85 Å and 2 Au at 2.87 Å [cuboctahedron]", "N": "6 V at 1.94 to 2.01 Å [NV₆ octahedron, angles 85 to 95°]"}, "lowest_mixture_of_other_formulas": [{"formula": "V2N", "space_group": "P-31m", "share_of_atoms": 0.6, "formation_energy_eV_per_atom": -1.094, "structure_is_from": "the Materials Project"}, {"formula": "VAu2", "space_group": "Immm", "share_of_atoms": 0.24, "formation_energy_eV_per_atom": -0.168, "structure_is_from": "the Materials Project"}, {"formula": "V3Au", "space_group": "Pm-3n", "share_of_atoms": 0.16, "formation_energy_eV_per_atom": -0.121, "structure_is_from": "the Materials Project"}], "energy_above_that_mixture_meV_per_atom": 21}, "notes_on_the_results": {"notes": ["Through its 3 N, V1 shares edges with 2 V, and corners with 11 V (V–N–V 89 to 180°). Through its 2 N, V2 shares corners with 10 V (V–N–V 89 to 178°). Through its 1 N, V3 shares corners with 5 V (V–N–V 91 to 180°). That count leaves out Au.", "The crystal lies 34 meV per atom above another structure of this formula, one from our own calculations in space group Pm-3m. That structure has a formation energy of −0.729 eV per atom and 12.7 Å³ per atom, and is listed with 5 atoms in its primitive cell. On its own mesh of k-points, that structure's gap is zero in r²SCAN (a full calculation may find another magnetic order, and a gap that differs by about 1 eV).", "Another structure of this formula, one from the Materials Project in space group R-3m, lies 1958 meV per atom above the crystal."]}, "run_times": {"relaxation_and_ground_state": ["The learned potential PET-OMat, first guess at the structure, which DFT may not use (10 atoms): 18 s on 4 vCPUs (Intel Xeon).", "Our DFT code, r²SCAN single point, 2 runs (10 atoms, 64 k-points, spin-polarised): 1.7 to 2.1 min each on 4 vCPUs (AMD EPYC).", "Our DFT code, r²SCAN single point, 3 runs (20 atoms, 200 k-points, spin-polarised, light settings): 1.9 to 8.1 min each on 16 vCPUs, summing to 14 min.", "Our DFT code, r²SCAN relaxation, 5 runs (spin-polarised): from 21 s (10 atoms, 320 k-points, 6 steps) to 2.7 min (20 atoms, 160 k-points, 12 steps) on 16 vCPUs (Intel Xeon), summing to 4.4 min.", "Our DFT code, r²SCAN single point, 25 runs (10 atoms, light settings): from 11 s (243 k-points) to 42 s (243 k-points, spin-polarised) on 4 vCPUs, summing to 11 min.", "Our DFT code, r²SCAN single point, 25 runs (spin-polarised): from 9 s (20 atoms, 160 k-points, light settings) to 97 s (20 atoms, 200 k-points, light settings) on 16 vCPUs, summing to 13 min.", "Our DFT code, r²SCAN single point with band energies (10 atoms, 800 k-points, bands at 296 k-points, spin-polarised): 35 s on 16 vCPUs (AMD EPYC).", "Our DFT code, r²SCAN single point with density of states (10 atoms, 144 k-points, 1,152-point k-mesh for the density of states, spin-polarised): 13 s on 16 vCPUs (AMD EPYC).", "Our DFT code, r²SCAN+SOC single point with density of states (10 atoms, 144 k-points, 1,152-point k-mesh for the density of states): 47 s on 16 vCPUs (Intel Xeon).", "Together these used 9.8 vCPU-hours."]}}